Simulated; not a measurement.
{"title": "Diffusion of H through MoP, as an interstitial", "series": ["H in conducting borides, oxides and phosphides, between the sites", "Light impurities in MoP, between the sites"], "method": "Plane-wave PAW DFT in VASP 6.6.1, in a neutral periodic cell of the ideal crystal, of fixed size, with no spin–orbit coupling. The supercells have no spin, though PBEsol tested the guest's main structures for a moment. The learned potentials PET-OMat-S 1.0 and PET-MAD-S 1.6 proposed structures and shaped the optimiser's steps, and give none of the values. r²SCAN relaxed them with quicker settings: a coarse 2×2×2 k-mesh, a smearing of 0.2 eV, a cutoff of 400 eV, and softer PAW datasets, some with fewer semicore shells. Those also gave the guest's force constants, by central differences with the host held still. Its final energies are single points at 500 eV, with the recommended or harder datasets, on a 5×5×5 mesh in the coarse mesh's density (Harris's energy), extrapolated from a smearing of 0.1 eV to none. For those each structure was given any symmetry that it had within 0.1 Å, and stretched to those datasets' lattice, which was relaxed at 800 eV. r²SCAN+rVV10, PBEsol and RPBE gave single points at those structures on the coarse mesh, stretched to each one's own lattice (for r²SCAN+rVV10 only to first order, by the pressure), and take r²SCAN's correction for the mesh and its force constants. Each relaxed its own gases and elements.", "search": "Between them the potentials found 11 forms and tried 66 paths. r²SCAN's runs on those that could matter numbered 9 for single points, 1 for relaxations and 2 for searches for saddles. Each new saddle that converged was followed down to its ends. Twenty random cases were searched again, harder and from another seed but with the same potentials. They gave no path that was over 0.02 eV (1%) lower. The guest may push out a host atom that stays near, but the crystal has no other defect. In a real film, grain boundaries are often much faster than the lattice.", "definitions": "A migration barrier is the highest saddle of the lowest path found on which the guest can travel without end in those directions, over its lowest form. Directions are on the conventional cell's three axes. The diffusivity is a lone interstitial's, from harmonic transition-state theory for each hop found, summed over the crystal's network of them. It counts only the guest's own vibrations, and leaves out the host's, tunnelling, recrossing, expansion, melting and changes of phase. The theory fails where a barrier is under a few kT, and an error of 0.1 eV is 0.75 decades at 400 °C. The activation energy and D₀ are those of the tangent to ln D against 1/kT. The permeability is the interstitials' steady flux times a film's thickness, with 1 bar of each named gas on one side and no guest on the other. It assumes a dilute solution, surfaces in equilibrium with the gases, and that no compound of the guest forms, so under a reactive gas it's only a coefficient, to be scaled down to the guest's real activity. A relaxation volume is the defect's swelling of the crystal at a fixed shape: the rise in the cell's pressure times its volume, over the bulk modulus for an even scaling of the perfect crystal. A free crystal's can differ much where the crystal is anisotropic or its atoms shift under pressure, and a small one even in sign. The strain energy is roughly what the even swelling would release, and hasn't been taken off.", "known_errors": "The main method was set against measurements of hydrogen in compounds: 1 of its activation energies was off by 22% (0.10 eV too high). That had too few cases for a verdict. Any other quantity here is unchecked. In tests, a still finer mesh moved barriers by up to 0.04 eV (3%) in eight cases, harder datasets at 600 eV by up to 0.01 eV (1%) in six, and a self-consistent density by as much in five. The fine mesh's own correction can be 0.2 eV (about 10%), so the path that the coarse one chose may not be quite the lowest. The cell's size wasn't tested. Relaxation volumes come from the coarse mesh, and were up to 12% off for five interstitials, and probably about 20% for copper's vacancy, though one doubtful test gave 50%. A hop that seemed to lie well under the highest had only one single point, which can miss its top.", "host": {"name": "MoP", "structure": "WC type", "space_group": "P-6m2 (187)", "r²SCAN lattice constants, Å": [3.237, 3.237, 3.184], "r²SCAN bulk modulus, under a uniform stretch with no relaxation, GPa": 233, "supercell": "128 sites, about 13 Å or more from their images", "formation energy, eV per atom": {"r²SCAN": -0.7, "r²SCAN+rVV10": -0.72, "PBEsol": -0.76, "RPBE": -0.63}, "r²SCAN mean Bader charges, e": {"Mo": 0.76, "P": -0.76}}, "traps": "In r²SCAN, the Mo vacancy binds this guest by 0.50 eV. In r²SCAN, the P vacancy binds this guest by 0.79 eV. Such traps lower the effective diffusivity, but not the steady permeation by interstitials.", "values": {"migration barrier along [0 0 1], eV": {"static": {"r²SCAN": 1.44, "r²SCAN+rVV10": 1.44, "PBEsol": 1.28, "RPBE": 1.29}, "with zero-point energies": {"r²SCAN": 1.35, "r²SCAN+rVV10": 1.35, "PBEsol": 1.2, "RPBE": 1.21}}, "migration barrier in all three dimensions, eV": {"static": {"r²SCAN": 1.73, "r²SCAN+rVV10": 1.75, "PBEsol": 1.72, "RPBE": 1.62}, "with zero-point energies": {"r²SCAN": 1.74, "r²SCAN+rVV10": 1.77, "PBEsol": 1.73, "RPBE": 1.64}}, "agreement": "r²SCAN, r²SCAN+rVV10, PBEsol and RPBE put the lowest static barrier from 1.28 to 1.44 eV, a spread of 11% of r²SCAN's value.", "diffusivity in the fastest direction": {"direction, in r²SCAN at 400 °C": "along [0 0 1]", "log₁₀ D, with D in m²/s": {"100 °C": {"r²SCAN": -24.5, "r²SCAN+rVV10": -24.5, "PBEsol": -22.5, "RPBE": -22.6}, "400 °C": {"r²SCAN": -16.2, "r²SCAN+rVV10": -16.2, "PBEsol": -15.0, "RPBE": -15.1}, "800 °C": {"r²SCAN": -12.3, "r²SCAN+rVV10": -12.3, "PBEsol": -11.5, "RPBE": -11.6}}, "activation energy at 400 °C, eV": {"r²SCAN": 1.4, "r²SCAN+rVV10": 1.4, "PBEsol": 1.25, "RPBE": 1.26}, "log₁₀ D₀ at 400 °C, with D₀ in m²/s": {"r²SCAN": -5.7, "r²SCAN+rVV10": -5.7, "PBEsol": -5.7, "RPBE": -5.7}}, "diffusivity in the slowest direction": {"direction, in r²SCAN at 400 °C": "within the (0 0 1) plane", "log₁₀ D, with D in m²/s": {"100 °C": {"r²SCAN": -29.5, "r²SCAN+rVV10": -29.8, "PBEsol": -29.4, "RPBE": -28.1}, "400 °C": {"r²SCAN": -18.9, "r²SCAN+rVV10": -19.1, "PBEsol": -18.8, "RPBE": -18.1}, "800 °C": {"r²SCAN": -14.0, "r²SCAN+rVV10": -14.1, "PBEsol": -13.9, "RPBE": -13.5}}, "activation energy at 400 °C, eV": {"r²SCAN": 1.76, "r²SCAN+rVV10": 1.79, "PBEsol": 1.75, "RPBE": 1.66}, "log₁₀ D₀ at 400 °C, with D₀ in m²/s": {"r²SCAN": -5.7, "r²SCAN+rVV10": -5.7, "PBEsol": -5.7, "RPBE": -5.7}}, "r²SCAN's diffusivity of deuterium over that of H": {"100 °C": 0.45, "400 °C": 0.6, "800 °C": 0.66}, "log₁₀ of the permeability in the fastest direction, in atoms m⁻¹ s⁻¹": {"under H₂": {"100 °C": {"r²SCAN": -6.5, "r²SCAN+rVV10": -6.1, "PBEsol": -3.0, "RPBE": -7.0}, "400 °C": {"r²SCAN": 5.0, "r²SCAN+rVV10": 5.2, "PBEsol": 6.9, "RPBE": 4.7}, "800 °C": {"r²SCAN": 10.4, "r²SCAN+rVV10": 10.5, "PBEsol": 11.6, "RPBE": 10.2}}}}, "the lowest form, in r²SCAN": {"form": "The guest lies 1.87 Å from the nearest site, which is one of Mo.", "guest's nearest atoms' distances, Å": {"Mo": [1.88, 1.88, 1.88]}, "guest's Bader charge, e": -0.34, "guest's Bader volume, Å³": 3.6, "quanta of the guest's vibrations, meV": [76, 170, 170], "relaxation volume, Å³": 2.4, "strain energy of the fixed cell, eV": 0.0, "atoms around the guest (x y z from it, Å)": "Mo 0.00 1.88 0.00; Mo 1.63 -0.94 0.00; Mo -1.63 -0.94 0.00; P 0.00 -1.90 1.62; P 0.00 -1.90 -1.62; P 1.65 0.95 1.62; P 1.65 0.95 -1.62; P -1.65 0.95 1.62; P -1.65 0.95 -1.62"}, "the highest saddle for travel along [0 0 1], in r²SCAN": {"on a hop in which": "the guest moves 1.8 Å", "form": "The guest lies 1.63 Å from the nearest site, which is one of P.", "guest's nearest atoms' distances, Å": {"P": [1.73, 1.73], "Mo": [1.82, 2.07]}, "guest's Bader charge, e": -0.13, "guest's Bader volume, Å³": 2.8, "quanta of the guest's vibrations across the path, meV": [98, 155], "relaxation volume, Å³": 2.5, "strain energy of the fixed cell, eV": 0.0, "atoms around the guest (x y z from it, Å)": "P 1.71 0.16 -0.16; P -1.71 0.16 -0.16; Mo 0.00 1.11 1.44; Mo 0.00 1.11 -1.74; P 0.00 -2.63 -0.15; Mo 1.62 -1.70 1.44; Mo -1.62 -1.70 1.44; Mo 1.62 -1.70 -1.74; Mo -1.62 -1.70 -1.74; P 0.00 2.98 -0.15; P 1.62 0.18 3.04; P -1.62 0.18 3.04"}, "the highest saddle for travel in all three dimensions, in r²SCAN": {"on a hop in which": "the guest moves 1.73 Å", "form": "The guest lies 1.2 Å from the nearest site, which is one of P.", "guest's nearest atoms' distances, Å": {"P": [1.48], "Mo": [1.78, 1.78]}, "guest's Bader charge, e": -0.48, "guest's Bader volume, Å³": 3.4, "quanta of the guest's vibrations across the path, meV": [213, 235], "relaxation volume, Å³": 4.2, "strain energy of the fixed cell, eV": 0.01, "atoms around the guest (x y z from it, Å)": "P 1.28 -0.74 0.00; Mo -0.61 0.35 1.63; Mo -0.61 0.35 -1.63; P -0.59 2.23 0.00; P -2.23 -0.60 0.00; Mo 2.69 0.35 1.60; Mo 2.69 0.35 -1.60; Mo 1.05 -2.50 1.60; Mo 1.05 -2.50 -1.60; P 1.04 -0.60 3.18; P 1.04 -0.60 -3.18; P 2.66 2.21 0.00; P -0.59 -3.41 0.00"}, "path": {"about": "These hops can be repeated without end, with any steps between forms that differ by under 0.35 Å, which are taken to have no barrier and aren't listed. Energies here are r²SCAN's with the quicker settings, which can be 0.1 eV or more off, over form A, which is the lowest. A form with no energy wasn't fully relaxed in DFT, and its shape may be a learned potential's.", "forms": {"A": {"energy, eV": 0.0, "form": "The guest lies 1.87 Å from the nearest site, which is one of Mo.", "guest's nearest atoms' distances, Å": {"Mo": [1.88, 1.88, 1.88]}}, "B": {"energy, eV": null, "form": "The guest lies 1.61 Å from the nearest site, which is one of P.", "guest's nearest atoms' distances, Å": {"P": [1.72, 1.74], "Mo": [1.87, 1.88]}}}, "hops": [{"from": "A", "to": "B", "in which": "the guest moves 1.8 Å", "top, eV": 1.44}, {"from": "B", "to": "A", "in which": "the guest moves 1.8 Å", "top, eV": 1.44}]}, "run_times": ["a perfect crystal, relaxed in r²SCAN in VASP, 4 runs (1 to 4 atoms): 63 to 2,263 s each on 32 vCPUs (AMD EPYC, Intel Xeon).", "a perfect crystal, relaxed in PBEsol in VASP, 3 runs (1 to 4 atoms): 40 to 911 s each on 32 vCPUs (AMD EPYC).", "a perfect crystal, relaxed in RPBE in VASP, 3 runs (1 to 4 atoms): 49 to 3,740 s each on 32 vCPUs (AMD EPYC, Intel Xeon).", "a perfect crystal, relaxed in r²SCAN+rVV10 in VASP, 3 runs (1 to 4 atoms): 50 to 1,752 s each on 32 vCPUs (AMD EPYC).", "a reference gas, relaxed in r²SCAN in VASP, with its vibrations (2 atoms): 197 s on 16 vCPUs (AMD EPYC).", "a reference gas, relaxed in PBEsol in VASP, with its vibrations (2 atoms): 195 s on 16 vCPUs (AMD EPYC).", "a reference gas, relaxed in RPBE in VASP, with its vibrations (2 atoms): 90 s on 16 vCPUs (AMD EPYC).", "a reference gas, relaxed in r²SCAN+rVV10 in VASP, with its vibrations (2 atoms): 550 s on 16 vCPUs (AMD EPYC).", "single points in r²SCAN and r²SCAN+rVV10 in VASP, with Bader charges by critic2, and r²SCAN's levels on the fine mesh, 4 runs (128 to 129 atoms): 5,169 to 9,032 s each on 32 vCPUs (AMD EPYC, Intel Xeon).", "a PBEsol single point in VASP, on the coarse mesh, 4 runs (128 to 129 atoms): 669 to 996 s each on 16 vCPUs (AMD EPYC, Intel Xeon).", "a RPBE single point in VASP, on the coarse mesh, 4 runs (128 to 129 atoms): 1,127 to 1,669 s each on 16 vCPUs (AMD EPYC, Intel Xeon).", "a search for forms and paths with the learned potential PET-OMat-S 1.0, which only proposes structures (129 atoms): 653 s on 8 vCPUs (Intel Xeon).", "a search for forms and paths with the learned potential PET-MAD-S 1.6, which only proposes structures (129 atoms): 879 s on 8 vCPUs (Intel Xeon).", "the choice of the next runs, with any further paths from the learned potential PET-OMat-S 1.0, 4 runs: 1 to 3 s each on 4 vCPUs (AMD EPYC, Intel Xeon).", "a r²SCAN single point in VASP, to screen a proposed structure, 9 runs (129 atoms): 680 to 1,439 s each on 16 vCPUs (AMD EPYC, Intel Xeon).", "a r²SCAN relaxation in VASP, with the guest's force constants (129 atoms): 2,166 s on 32 vCPUs (AMD EPYC).", "a r²SCAN search for a saddle in VASP, with the guest's force constants and a descent to its ends, 2 runs (129 atoms): 2,554 to 4,138 s each on 32 vCPUs (AMD EPYC).", "PBEsol single points in VASP, with and without spin, 2 runs (129 atoms): 2,316 to 2,372 s each on 16 vCPUs (AMD EPYC)."]}